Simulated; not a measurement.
{"formula": "NbFe3Ni12", "space_group": "P4/mmm", "property": "electric field gradients and quadrupole couplings", "method": {"name": "r²SCAN", "program": "our DFT code", "known_error": "In our tests on 74 crystals, none a known magnet or with a U, 83 quadrupole couplings lay typically 10% from the measured ones, but small ones can be far off, and in four salts with nearly degenerate d orbitals Fe's Mössbauer splittings were mostly 1.6 to 3 times too large."}, "notes": ["The gradients are for atoms at rest. Vzz is the tensor's principal value of largest size. A coupling is the size of eQVzz/h, for the isotope's tabulated quadrupole moment Q (Stone, IAEA, INDC(NDS)-0833, 2021). A site's number counts its element's sites in the structure's order.", "The gradients are those of the magnetic state, whose order, uneven filling of the orbitals or slight distortion can give a site a gradient or an asymmetry that the structure's symmetry forbids. Where it makes a site's atoms differ, the largest is given. An NQR line leaves out the hyperfine field of that order, which would split it.", "The remaining notes are on the crystal's structure and ground state.", "r²SCAN puts the magnetic metals Cr, Fe and Co too low in energy beside many of their compounds, so one that has been made can seem unstable, most of all where that element is among its competing phases.", "r²SCAN can give a metal moments that are too large, or that the real one lacks, and can choose the wrong order."], "caution": "Some of these results are doubtful; see the notes after them.", "values": {"sites": {"Nb": {"Vzz_1e21_V_per_m2": 0.85, "asymmetry": 0.0, "Vzz_axis": "along c", "isotope": "93Nb", "quadrupole_coupling_size_MHz": 6.59, "highest_NQR_line_MHz": 1.1}, "Fe1": {"Vzz_1e21_V_per_m2": -0.19, "asymmetry": 0.0}, "Fe2": {"Vzz_1e21_V_per_m2": -0.35, "asymmetry": 0.0}, "Ni1": {"Vzz_1e21_V_per_m2": -3.86, "asymmetry": 0.0, "isotope": "61Ni", "quadrupole_coupling_size_MHz": 15.1, "highest_NQR_line_MHz": 7.56}, "Ni2": {"Vzz_1e21_V_per_m2": 1.07, "asymmetry": 0.0, "isotope": "61Ni", "quadrupole_coupling_size_MHz": 4.18, "highest_NQR_line_MHz": 2.09}, "Ni3": {"Vzz_1e21_V_per_m2": -0.17, "asymmetry": 0.0, "isotope": "61Ni", "quadrupole_coupling_size_MHz": 0.684, "highest_NQR_line_MHz": 0.342}, "Ni4": {"Vzz_1e21_V_per_m2": -1.41, "asymmetry": 0.18, "isotope": "61Ni", "quadrupole_coupling_size_MHz": 5.5, "highest_NQR_line_MHz": 2.77}, "Ni5": {"Vzz_1e21_V_per_m2": -0.69, "asymmetry": 0.73, "isotope": "61Ni", "quadrupole_coupling_size_MHz": 2.7, "highest_NQR_line_MHz": 1.47}}}, "structure": {"cell": {"a": 3.553, "c": 14.15}, "sites": [["Nb", "1a", 0, 0, 0], ["Fe", "1b", 0, 0, 0.5], ["Fe", "2g", 0, 0, 0.2565], ["Ni", "1c", 0.5, 0.5, 0], ["Ni", "1d", 0.5, 0.5, 0.5], ["Ni", "2h", 0.5, 0.5, 0.2537], ["Ni", "4i", 0, 0.5, 0.1308], ["Ni", "4i", 0, 0.5, 0.3772]], "relaxed_in": "r²SCAN", "starting_structure": "a calculated one from the Alexandria database"}, "ground_state": {"method": "r²SCAN", "program": "our DFT code", "energy_above_hull_meV_per_atom": 23, "magnetic_order": "antiferromagnetic", "kind_of_order_is_decided_in_this_method": false}, "notes_on_the_results": {"notes": ["At Nb, a coarser mesh of k-points changes the gradient by 9%.", "By Löwdin's projections, Nb's d orbitals hold 4.51 electrons, and dxy + dx²−y² − (dxz + dyz)/2 − dz² is +0.02, with z along the axis of Vzz. These counts move charge from anions to cations, so they compare only between sites with like neighbours, and to about 0.03 electron. A positive imbalance makes Vzz more positive, but uneven p orbitals, which aren't counted, often outweigh it.", "The gradient at Ni1, Ni2, Ni3, Ni4 and Ni5 is less sure than the known error says. In our repeats of gradients over 0.3 × 10²¹ V/m² that passed our other checks, our DFT code's and VASP's sizes differed by over a quarter at 17 of 48 sites of Ni and 12 of 44 of Ir, against 4% of all others.", "At Fe1, Fe2, Ni1, Ni2, Ni3, Ni4 and Ni5, a coarser mesh of k-points may change the gradient by up to a quarter, or by 0.04 × 10²¹ V/m² where it is small.", "The remaining notes are on the crystal's structure and ground state.", "The magnetic order is undecided, since the lowest states are too close to rank with confidence."]}, "run_times": {"this_property": ["Our DFT code, r²SCAN single point with electric field gradients, 2 runs (32 atoms, spin-polarised): 66 s (128 k-points) and 2.4 min (288 k-points) on 16 vCPUs.", "Our DFT code, r²SCAN single point (32 atoms, 676 k-points, spin-polarised): 4.7 min on 16 vCPUs (AMD EPYC).", "Together these used 2.2 vCPU-hours."]}}